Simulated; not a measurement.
{"formula": "C9H3FMn2O6", "space_group": "C2/c", "property": "effective masses", "method": {"name": "r²SCAN+rVV10 without spin–orbit coupling or phonons, as the bare bands' conductivity masses, averaged over each edge's carriers at 300 K", "program": "The DFT code and BoltzTraP2 26.3.1", "known_error": "We have no test on magnets or on bands as narrow as its electrons' and holes', whose masses depend strongly on the functional, and whose real carriers often hop as small polarons."}, "notes": ["A carrier's mass is the harmonic mean over directions.", "The distance to the next band is the least at one k-point, among the states within 0.1 eV of the edge.", "The moments are held in their order, which a real crystal may have lost at 300 K. Another order, even of nearly the same energy, can halve or double a heavy mass.", "Coordinates of k are in the reciprocal axes of the conventional cell.", "The remaining notes are on the crystal's structure and ground state.", "Without a U, the gap in r²SCAN+rVV10 of a compound with moments on an open d shell can be several times too narrow.", "r²SCAN+rVV10 can choose the wrong magnetic order, or give one to a crystal that really has none."], "caution": "Some of these results are doubtful; see the notes after them.", "values": {"electron_mass_mₑ": 4.7, "electron_masses_by_direction_mₑ": {"along c": 2.3, "normal to the bc plane": 9.4, "along b": 9.4}, "electron_density_of_states_mass_mₑ": 5.8, "effective_density_of_conduction_states_at_300_K_per_cm3": 3.5e+20, "conduction_bottom_at": "Γ", "distance_to_the_next_conduction_band_of_its_spin_eV": 0.0, "hole_mass_mₑ": 6.5, "hole_masses_by_direction_mₑ": {"along b": 3.6, "at 19° from the normal to the ab plane": 6.9, "at 19° from a": 26}, "hole_density_of_states_mass_mₑ": 7.6, "effective_density_of_valence_states_at_300_K_per_cm3": 5.3e+20, "valence_top_at": "zone-boundary point k = (0.5, 0.5, 0)", "distance_to_the_next_valence_band_of_its_spin_eV": 0.08}, "structure": {"cell": {"a": 10.499, "b": 19.202, "c": 5.183, "beta": 114.97}, "sites": [["Mn", "8f", 0.154, 0.0556, 0.1281], ["H", "4e", 0, 0.5399, 0.25], ["H", "8f", 0.1546, 0.2665, 0.1829], ["C", "4e", 0, 0.5964, 0.25], ["C", "4e", 0, 0.7408, 0.25], ["C", "4e", 0, 0.8186, 0.25], ["C", "8f", 0.0875, 0.2952, 0.9944], ["C", "8f", 0.0911, 0.3676, 0.9902], ["C", "8f", 0.1927, 0.4084, 0.2344], ["O", "8f", 0.0767, 0.1513, 0.979], ["O", "8f", 0.2199, 0.3916, 0.4837], ["O", "8f", 0.2519, 0.0392, 0.8357], ["F", "4e", 0, 0.0131, 0.25]], "relaxed_in": "r²SCAN+rVV10", "starting_structure": "a measured one from the Crystallography Open Database"}, "ground_state": {"method": "r²SCAN+rVV10", "program": "dft", "energy_above_hull_meV_per_atom": 166, "magnetic_order": "antiferromagnetic"}, "notes_on_the_results": {"notes": ["The gap of these bands, 2.08 eV, is well under HSE06's, 3.71, so their edges may be other states than the real ones, or have other shapes."]}, "run_times": {"this_property": ["r²SCAN+rVV10 single point with band energies, 5 runs (42 atoms, 80 k-points, spin-polarised): from 59 s (bands at 69 k-points) to 2.7 min (bands at 309 k-points) on 16 vCPUs (AMD EPYC), summing to 9.1 min.", "BoltzTraP2, band interpolation and Boltzmann transport (42 atoms, 12 bands, 399 irreducible k-points): 7 s on 4 vCPUs (Intel Xeon).", "Together these used 2.4 vCPU-hours."]}}